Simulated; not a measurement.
{"material": "Sn₄As₃ on Si(111)", "family": "metallic compounds on silicon and germanium", "design": {"semiconductor": "Si", "face": "(111)", "contact": "Sn4As3"}, "name": "Sn₄As₃ on Si(111)", "semiconductor": "Si", "semiconductor_face": "(111)", "contact": "Sn4As3", "contact_structure": "relaxed from COD 1010003", "contact_space_group": "R-3m", "spin": "none, so any magnetic order is left out", "terminating_element": null, "segregated_element": null, "method": "Periodic cells of alternating semiconductor and contact, each with two interfaces and its own orientation of the contact, which takes the strain. The learned potential PET-MAD chose each cell's endings and arrangement. Our DFT code then relaxed all but the semiconductor's middle in r²SCAN (PAW, 480 eV). A barrier joins r²SCAN's Fermi level to the bulk's HSE06 band edges through the electrostatic potential in that middle, with spin–orbit coupling in the valence edge. It and the interface energy are means of the cell's two interfaces. The interface energy is against the bulk semiconductor and the strained contact, whose strain energy is the learned potential's, at the chemical potentials given, which are in the middle of any range that is left free, and against the pure element for any added atoms. That with no reservoir has each cell at the potentials that favour it least, of those that the two crystals allow. A relaxation has settled once its forces are under 0.12 eV/Å and the next step promises under 0.03 eV, or once they are under 0.35 eV/Å and two steps have gained under 0.03 eV.", "check_against_measurements": {"summary": "This method failed its comparison with measurements on such contacts. Against published barriers of 12 compound contacts on Si and Ge, half of them sputtered nitrides and most with one reading, it was 0.30 eV off (root mean square). The difference between two contacts was 0.36 eV off, which is worse than the 0.26 eV of predicting none, and had the right sign in only 7 of 18 pairs that differ by 0.2 eV or more. Three of the nitrides, including the worst miss, had an amorphous layer at the interface, which the calculation lacks, but it fails without them too. SiGe and interface energies are unchecked. So these values are this method's, and aren't known to be a real contact's.", "properties": {}}, "notes": ["arsenic's chemical potential is against its layers as r²SCAN relaxed them, which lie much further apart than in grey arsenic", "every interface is clean and at 0 K; the search lets the outer 3 to 4 Å of each crystal mix, which for a reactive metal can take up most or all of the contact, as that may be only 11 Å thick", "the search is short and can miss the lowest arrangement, and the barriers have no image lowering or band bending", "the k-mesh is shifted to leave out the zone's centre, so states at a band's very edge aren't sampled; a negative barrier means that the Fermi level lies in the band, and its size is rough", "VASP supplied the band edges' small steps from the k-mesh to the true extrema, and the spin–orbit shift"], "caution": "Some of these results are doubtful; see the notes after them.", "electron_barrier_eV": 0.17, "hole_barrier_eV": 0.95, "hse06_band_gap_eV": 1.12, "interface_energy_J_per_m2": 0.29, "interface_energy_with_no_reservoir_J_per_m2": 0.38, "values_are": "means over the cells", "cells_without_a_result": 0, "barrier_standard_error_eV": 0.08, "barrier_standard_error_is": "from the 0.14 eV by which such a contact's cells usually scatter", "chemical_potentials_against_the_elements_eV": {"Si": 0.0, "Sn": -0.11, "As": -0.14}, "cells": [{"contact_face": "(0001)", "contact_strains_percent": [-6.4, -6.4], "area_angstrom2": 38.4, "formula": "As18Si54Sn18", "electron_barrier_eV": 0.13, "hole_barrier_eV": 0.99, "interface_energy_J_per_m2": 0.27, "k_mesh": [6, 6, 1], "largest_force_eV_per_angstrom": 0.046, "relaxation_settled": true, "thickest_mixed_layer_angstrom": 0.0, "contact_atoms": 36, "contact_atoms_over_3.6_angstrom_from_the_semiconductors": 30, "structure_from_the_learned_potential": {"lattice_angstrom": [[0.0, 6.662, 0.0], [-5.77, -3.331, 0.0], [-1.962, -3.343, 52.167]], "species": ["Sn", "Sn", "Sn", "As", "As", "As", "Si", "Si", "Si", "Si", "Si", "Si", "Si", "Si", "Si", "Si", "Si", "Si", "Si", "Si", "Si", "Si", "Si", "Si", "Si", "Si", "Si", "Si", "Si", "Si", "Si", "Si", "Si", "Si", "Si", "Si", "Si", "Si", "Si", "Si", "Si", "Si", "Si", "Si", "Si", "Si", "Si", "Si", "Si", "Si", "Si", "Si", "Si", "Si", "Si", "Si", "Si", "Si", "Si", "Si", "As", "As", "As", "Sn", "Sn", "Sn", "As", "As", "As", "Sn", "Sn", "Sn", "As", "As", "As", "Sn", "Sn", "Sn", "Sn", "Sn", "Sn", "As", "As", "As", "Sn", "Sn", "Sn", "As", "As", "As"], "cartesian_positions_angstrom": [[0.019, 6.665, -17.815], [-3.827, 0.003, -17.815], [-1.904, 3.334, -17.815], [-1.907, 1.114, -14.754], [-5.753, 1.114, -14.754], [-3.83, 4.445, -14.754], [-5.754, -1.107, -13.726], [-1.908, 5.555, -13.726], [-3.831, 2.224, -13.725], [-5.758, -1.107, -11.384], [-1.911, 5.555, -11.384], [-3.835, 2.224, -11.384], [-1.912, 3.334, -10.606], [-3.835, 0.004, -10.606], [-5.759, 3.335, -10.606], [-1.917, 3.333, -8.247], [-3.84, 0.003, -8.247], [-5.762, 3.333, -8.247], [-3.84, 4.444, -7.462], [-5.764, 1.112, -7.462], [-1.916, 1.112, -7.462], [-1.923, 1.11, -5.104], [-3.846, -2.221, -5.104], [0.0, 4.442, -5.104], [0.0, 2.221, -4.318], [-1.923, -1.11, -4.318], [-3.846, 2.221, -4.318], [0.0, 2.221, -1.963], [-1.923, -1.11, -1.963], [-3.846, 2.221, -1.963], [-3.846, 0.0, -1.178], [0.0, 6.662, -1.178], [-1.923, 3.331, -1.178], [-3.846, 0.0, 1.178], [0.0, 6.662, 1.178], [-1.923, 3.331, 1.178], [-1.923, 1.11, 1.963], [-3.846, -2.221, 1.963], [0.0, 4.442, 1.963], [-1.923, 1.11, 4.318], [-3.846, -2.221, 4.318], [0.0, 4.442, 4.318], [0.0, 2.221, 5.104], [-1.923, -1.11, 5.104], [-3.846, 2.221, 5.104], [-3.854, 2.22, 7.461], [-5.776, -1.112, 7.461], [-1.93, 5.55, 7.461], [-5.777, 3.33, 8.245], [-3.852, -0.002, 8.246], [-1.93, 3.328, 8.245], [-3.86, -0.003, 10.604], [-0.012, 6.659, 10.604], [-1.936, 3.327, 10.603], [-1.936, 1.106, 11.382], [-3.859, 4.438, 11.382], [-0.013, 4.438, 11.382], [-1.939, 1.11, 13.724], [-3.862, -2.22, 13.724], [-0.015, 4.442, 13.724], [-0.016, 2.221, 14.754], [-3.862, 2.22, 14.754], [-1.939, -1.111, 14.753], [-5.779, 3.332, 17.879], [-1.932, 3.332, 17.879], [-3.856, 0.001, 17.879], [-5.781, 1.109, 19.491], [-1.935, 1.109, 19.491], [-3.858, 4.44, 19.491], [-1.934, 5.549, 21.388], [-3.858, 2.218, 21.388], [-5.781, -1.113, 21.388], [-3.862, -0.006, 23.313], [-0.015, 6.657, 23.313], [-1.938, 3.325, 23.313], [-0.014, 4.436, 24.89], [-1.938, 1.105, 24.89], [-3.861, 4.436, 24.89], [-1.939, 5.547, 27.345], [-3.862, 2.216, 27.345], [-5.785, -1.115, 27.345], [-3.864, -0.008, 28.919], [-5.787, 3.324, 28.919], [-1.94, 3.324, 28.919], [-5.789, 1.102, 30.848], [-1.942, 1.102, 30.848], [-3.865, 4.433, 30.848], [-1.943, 5.543, 32.738], [-3.866, 2.212, 32.738], [-5.789, -1.119, 32.738]]}, "structure_relaxed_in_r2scan": {"lattice_angstrom": [[0.0, 6.662, 0.0], [-5.77, -3.331, 0.0], [-1.932, -3.357, 52.165]], "species": ["Sn", "Sn", "Sn", "As", "As", "As", "Si", "Si", "Si", "Si", "Si", "Si", "Si", "Si", "Si", "Si", "Si", "Si", "Si", "Si", "Si", "Si", "Si", "Si", "Si", "Si", "Si", "Si", "Si", "Si", "Si", "Si", "Si", "Si", "Si", "Si", "Si", "Si", "Si", "Si", "Si", "Si", "Si", "Si", "Si", "Si", "Si", "Si", "Si", "Si", "Si", "Si", "Si", "Si", "Si", "Si", "Si", "Si", "Si", "Si", "As", "As", "As", "Sn", "Sn", "Sn", "As", "As", "As", "Sn", "Sn", "Sn", "As", "As", "As", "Sn", "Sn", "Sn", "Sn", "Sn", "Sn", "As", "As", "As", "Sn", "Sn", "Sn", "As", "As", "As"], "cartesian_positions_angstrom": [[-0.015, 6.684, -17.903], [-3.861, 0.022, -17.903], [-1.938, 3.353, -17.903], [-1.91, 1.113, -14.745], [-5.756, 1.112, -14.745], [-3.832, 4.444, -14.745], [-5.748, -1.112, -13.722], [-1.902, 5.55, -13.722], [-3.826, 2.219, -13.722], [-5.76, -1.108, -11.384], [-1.914, 5.555, -11.384], [-3.837, 2.224, -11.384], [-1.909, 3.331, -10.603], [-3.832, 0.0, -10.603], [-5.756, 3.331, -10.603], [-1.917, 3.332, -8.245], [-3.84, 0.002, -8.245], [-5.763, 3.332, -8.245], [-3.836, 4.44, -7.459], [-5.759, 1.109, -7.459], [-1.913, 1.109, -7.459], [-1.923, 1.11, -5.104], [-3.846, -2.221, -5.104], [0.0, 4.442, -5.104], [0.0, 2.221, -4.318], [-1.923, -1.11, -4.318], [-3.846, 2.221, -4.318], [0.0, 2.221, -1.963], [-1.923, -1.11, -1.963], [-3.846, 2.221, -1.963], [-3.846, 0.0, -1.178], [0.0, 6.662, -1.178], [-1.923, 3.331, -1.178], [-3.846, 0.0, 1.178], [0.0, 6.662, 1.178], [-1.923, 3.331, 1.178], [-1.923, 1.11, 1.963], [-3.846, -2.221, 1.963], [0.0, 4.442, 1.963], [-1.923, 1.11, 4.318], [-3.846, -2.221, 4.318], [0.0, 4.442, 4.318], [0.0, 2.221, 5.104], [-1.923, -1.11, 5.104], [-3.846, 2.221, 5.104], [-3.857, 2.223, 7.46], [-5.78, -1.108, 7.46], [-1.934, 5.554, 7.46], [-5.776, 3.331, 8.245], [-3.853, -0.0, 8.244], [-1.93, 3.331, 8.244], [-3.86, 0.002, 10.602], [-0.015, 6.664, 10.603], [-1.938, 3.334, 10.602], [-1.934, 1.111, 11.384], [-3.857, 4.441, 11.384], [-0.009, 4.441, 11.384], [-1.943, 1.115, 13.723], [-3.867, -2.215, 13.723], [-0.021, 4.448, 13.723], [-0.014, 2.222, 14.746], [-3.859, 2.222, 14.746], [-1.937, -1.11, 14.747], [-5.767, 3.32, 17.958], [-1.92, 3.32, 17.959], [-3.844, -0.011, 17.958], [-5.777, 1.105, 19.567], [-1.931, 1.105, 19.567], [-3.854, 4.436, 19.567], [-1.909, 5.533, 21.469], [-3.832, 2.202, 21.469], [-5.756, -1.129, 21.469], [-3.839, -0.018, 23.319], [0.007, 6.644, 23.319], [-1.916, 3.313, 23.319], [-0.006, 4.431, 24.966], [-1.93, 1.1, 24.966], [-3.853, 4.431, 24.966], [-1.944, 5.547, 27.258], [-3.867, 2.215, 27.258], [-5.791, -1.116, 27.258], [-3.881, 0.004, 28.905], [-5.805, 3.335, 28.905], [-1.958, 3.335, 28.905], [-5.808, 1.115, 30.754], [-1.962, 1.115, 30.754], [-3.885, 4.446, 30.754], [-1.938, 5.543, 32.656], [-3.862, 2.212, 32.656], [-5.785, -1.119, 32.656]]}}, {"contact_face": "(0001)", "contact_strains_percent": [-6.4, -6.4], "area_angstrom2": 38.4, "formula": "As18Si42Sn18", "electron_barrier_eV": 0.07, "hole_barrier_eV": 1.05, "interface_energy_J_per_m2": 0.27, "k_mesh": [6, 6, 1], "largest_force_eV_per_angstrom": 0.059, "relaxation_settled": true, "thickest_mixed_layer_angstrom": 0.0, "contact_atoms": 36, "contact_atoms_over_3.6_angstrom_from_the_semiconductors": 30, "structure_from_the_learned_potential": {"lattice_angstrom": [[0.0, 6.662, 0.0], [-5.77, -3.331, 0.0], [-1.953, -3.327, 46.36]], "species": ["Sn", "Sn", "Sn", "As", "As", "As", "Si", "Si", "Si", "Si", "Si", "Si", "Si", "Si", "Si", "Si", "Si", "Si", "Si", "Si", "Si", "Si", "Si", "Si", "Si", "Si", "Si", "Si", "Si", "Si", "Si", "Si", "Si", "Si", "Si", "Si", "Si", "Si", "Si", "Si", "Si", "Si", "Si", "Si", "Si", "Si", "Si", "Si", "As", "As", "As", "Sn", "Sn", "Sn", "As", "As", "As", "Sn", "Sn", "Sn", "As", "As", "As", "Sn", "Sn", "Sn", "Sn", "Sn", "Sn", "As", "As", "As", "Sn", "Sn", "Sn", "As", "As", "As"], "cartesian_positions_angstrom": [[-5.729, 3.325, -14.925], [-3.806, -0.006, -14.925], [-1.883, 3.325, -14.925], [-3.836, 2.219, -11.613], [-1.912, 5.549, -11.613], [-5.759, -1.112, -11.612], [-3.836, -0.002, -10.589], [-1.914, 3.329, -10.589], [-5.76, 3.329, -10.589], [-1.917, 3.329, -8.245], [-3.839, 0.0, -8.245], [-5.762, 3.329, -8.245], [-1.916, 1.109, -7.462], [-5.764, 1.109, -7.463], [-3.84, 4.442, -7.462], [-1.923, 1.11, -5.104], [-3.846, -2.221, -5.104], [0.0, 4.442, -5.104], [0.0, 2.221, -4.318], [-1.923, -1.11, -4.318], [-3.846, 2.221, -4.318], [0.0, 2.221, -1.963], [-1.923, -1.11, -1.963], [-3.846, 2.221, -1.963], [-3.846, 0.0, -1.178], [0.0, 6.662, -1.178], [-1.923, 3.331, -1.178], [-3.846, 0.0, 1.178], [0.0, 6.662, 1.178], [-1.923, 3.331, 1.178], [-1.923, 1.11, 1.963], [-3.846, -2.221, 1.963], [0.0, 4.442, 1.963], [-1.923, 1.11, 4.318], [-3.846, -2.221, 4.318], [0.0, 4.442, 4.318], [0.0, 2.221, 5.104], [-1.923, -1.11, 5.104], [-3.846, 2.221, 5.104], [-3.852, 2.219, 7.461], [-1.928, 5.549, 7.462], [-5.774, -1.112, 7.462], [-3.851, -0.002, 8.241], [-5.776, 3.329, 8.241], [-1.929, 3.328, 8.241], [-5.779, -3.331, 10.583], [-1.932, 3.335, 10.583], [-3.858, 0.002, 10.582], [-1.933, 1.112, 11.601], [-3.857, -2.22, 11.605], [-0.01, 4.442, 11.608], [-5.756, 3.331, 14.956], [-1.909, 3.332, 14.956], [-3.832, 0.0, 14.956], [-3.834, 2.22, 16.566], [-1.911, 5.551, 16.566], [-5.758, -1.112, 16.567], [-5.757, 1.112, 18.467], [-3.834, 4.443, 18.468], [-1.91, 1.112, 18.467], [-1.912, 3.328, 20.389], [-5.758, 3.328, 20.389], [-3.835, -0.003, 20.389], [-3.835, 2.219, 21.967], [-1.912, 5.55, 21.967], [-5.758, -1.112, 21.967], [-5.758, 1.108, 24.424], [-3.835, 4.439, 24.424], [-1.912, 1.108, 24.424], [-1.913, 3.326, 25.998], [-5.76, 3.326, 25.998], [-3.836, -0.005, 25.998], [-3.836, 2.218, 27.923], [-1.912, 5.549, 27.923], [-5.759, -1.113, 27.923], [-5.761, 1.106, 29.82], [-3.838, 4.437, 29.82], [-1.914, 1.106, 29.82]]}, "structure_relaxed_in_r2scan": {"lattice_angstrom": [[0.0, 6.662, 0.0], [-5.77, -3.331, 0.0], [-1.954, -3.324, 46.333]], "species": ["Sn", "Sn", "Sn", "As", "As", "As", "Si", "Si", "Si", "Si", "Si", "Si", "Si", "Si", "Si", "Si", "Si", "Si", "Si", "Si", "Si", "Si", "Si", "Si", "Si", "Si", "Si", "Si", "Si", "Si", "Si", "Si", "Si", "Si", "Si", "Si", "Si", "Si", "Si", "Si", "Si", "Si", "Si", "Si", "Si", "Si", "Si", "Si", "As", "As", "As", "Sn", "Sn", "Sn", "As", "As", "As", "Sn", "Sn", "Sn", "As", "As", "As", "Sn", "Sn", "Sn", "Sn", "Sn", "Sn", "As", "As", "As", "Sn", "Sn", "Sn", "As", "As", "As"], "cartesian_positions_angstrom": [[-5.718, 3.316, -14.988], [-3.795, -0.015, -14.988], [-1.872, 3.316, -14.988], [-3.85, 2.226, -11.606], [-1.927, 5.558, -11.606], [-5.774, -1.105, -11.606], [-3.843, 0.0, -10.581], [-1.919, 3.333, -10.581], [-5.765, 3.332, -10.581], [-1.924, 3.333, -8.241], [-3.846, 0.002, -8.242], [-5.77, 3.333, -8.241], [-1.918, 1.109, -7.461], [-5.765, 1.109, -7.461], [-3.841, 4.44, -7.461], [-1.923, 1.11, -5.104], [-3.846, -2.221, -5.104], [0.0, 4.442, -5.104], [0.0, 2.221, -4.318], [-1.923, -1.11, -4.318], [-3.846, 2.221, -4.318], [0.0, 2.221, -1.963], [-1.923, -1.11, -1.963], [-3.846, 2.221, -1.963], [-3.846, 0.0, -1.178], [0.0, 6.662, -1.178], [-1.923, 3.331, -1.178], [-3.846, 0.0, 1.178], [0.0, 6.662, 1.178], [-1.923, 3.331, 1.178], [-1.923, 1.11, 1.963], [-3.846, -2.221, 1.963], [0.0, 4.442, 1.963], [-1.923, 1.11, 4.318], [-3.846, -2.221, 4.318], [0.0, 4.442, 4.318], [0.0, 2.221, 5.104], [-1.923, -1.11, 5.104], [-3.846, 2.221, 5.104], [-3.85, 2.221, 7.461], [-1.927, 5.552, 7.461], [-5.774, -1.11, 7.461], [-3.845, -0.003, 8.242], [-5.768, 3.328, 8.242], [-1.922, 3.328, 8.242], [-5.772, -3.334, 10.582], [-1.925, 3.33, 10.582], [-3.848, -0.002, 10.582], [-1.916, 1.105, 11.608], [-3.841, -2.227, 11.608], [0.007, 4.434, 11.609], [-5.772, 3.339, 15.034], [-1.925, 3.339, 15.034], [-3.848, 0.008, 15.034], [-3.838, 2.222, 16.642], [-1.915, 5.553, 16.642], [-5.762, -1.109, 16.642], [-5.784, 1.124, 18.547], [-3.86, 4.456, 18.547], [-1.937, 1.124, 18.547], [-1.932, 3.34, 20.392], [-5.778, 3.34, 20.391], [-3.855, 0.009, 20.392], [-3.841, 2.221, 22.046], [-1.917, 5.552, 22.046], [-5.764, -1.11, 22.046], [-5.755, 1.104, 24.333], [-3.832, 4.435, 24.333], [-1.909, 1.104, 24.333], [-1.894, 3.317, 25.986], [-5.741, 3.317, 25.986], [-3.817, -0.014, 25.986], [-3.811, 2.203, 27.832], [-1.888, 5.534, 27.832], [-5.734, -1.128, 27.832], [-5.759, 1.107, 29.736], [-3.836, 4.438, 29.736], [-1.912, 1.107, 29.736]]}}, {"contact_face": "(0001)", "contact_strains_percent": [-6.4, -6.4], "area_angstrom2": 89.7, "formula": "As32Si110Sn41", "electron_barrier_eV": 0.32, "hole_barrier_eV": 0.8, "interface_energy_J_per_m2": 0.32, "rough_electron_barriers_at_the_semiconductors_upper_and_lower_faces_from_the_field_in_its_middle_eV": [0.18, 0.46], "k_mesh": [4, 4, 1], "largest_force_eV_per_angstrom": 0.042, "relaxation_settled": true, "thickest_mixed_layer_angstrom": 0.0, "contact_atoms": 73, "contact_atoms_over_3.6_angstrom_from_the_semiconductors": 59, "structure_from_the_learned_potential": {"lattice_angstrom": [[-1.923, 9.993, 0.0], [-7.693, -6.662, 0.0], [-0.649, -4.299, 45.76]], "species": ["Sn", "Sn", "Sn", "Sn", "Sn", "Sn", "As", "As", "As", "As", "As", "Si", "Si", "Si", "Si", "Si", "Si", "Si", "Si", "Si", "Si", "Si", "Si", "Si", "Si", "Si", "Si", "Si", "Si", "Si", "Si", "Si", "Si", "Si", "Si", "Si", "Si", "Si", "Si", "Si", "Si", "Si", "Si", "Si", "Si", "Si", "Si", "Si", "Si", "Si", "Si", "Si", "Si", "Si", "Si", "Si", "Si", "Si", "Si", "Si", "Si", "Si", "Si", "Si", "Si", "Si", "Si", "Si", "Si", "Si", "Si", "Si", "Si", "Si", "Si", "Si", "Si", "Si", "Si", "Si", "Si", "Si", "Si", "Si", "Si", "Si", "Si", "Si", "Si", "Si", "Si", "Si", "Si", "Si", "Si", "Si", "Si", "Si", "Si", "Si", "Si", "Si", "Si", "Si", "Si", "Si", "Si", "Si", "Si", "Si", "Si", "Si", "Si", "Si", "Si", "Si", "Si", "Si", "Si", "Si", "Si", "As", "As", "As", "As", "As", "As", "Sn", "Sn", "Sn", "Sn", "Sn", "Sn", "Sn", "Sn", "Sn", "Sn", "Sn", "Sn", "Sn", "Sn", "As", "As", "As", "As", "As", "As", "As", "Sn", "Sn", "Sn", "Sn", "Sn", "Sn", "Sn", "As", "As", "As", "As", "As", "As", "As", "Sn", "Sn", "Sn", "Sn", "Sn", "Sn", "Sn", "As", "As", "As", "As", "As", "As", "As", "Sn", "Sn", "Sn", "Sn", "Sn", "Sn", "Sn"], "cartesian_positions_angstrom": [[-3.543, 4.182, -14.956], [-1.878, 8.082, -14.953], [-5.665, 1.045, -14.887], [-6.089, -4.533, -14.458], [-2.766, -1.385, -14.089], [-1.26, 5.551, -13.842], [-7.569, 2.707, -13.768], [-5.399, 5.86, -13.753], [-6.24, -1.398, -13.759], [-3.387, 1.812, -13.7], [-7.679, -4.431, -11.588], [-1.966, -1.137, -11.5], [-7.701, 2.294, -11.421], [-3.801, 2.173, -11.408], [-5.712, 5.581, -11.406], [-5.855, -1.124, -11.406], [-1.887, 5.557, -11.32], [-5.731, 3.342, -10.657], [-0.055, 0.015, -10.653], [-3.869, -0.052, -10.626], [-5.767, -3.343, -10.599], [-1.893, 3.319, -10.582], [-3.819, 6.688, -10.577], [-7.7, 0.059, -10.573], [-0.008, 0.006, -8.279], [-5.752, 3.338, -8.279], [-3.858, -0.015, -8.261], [-5.764, -3.341, -8.244], [-1.904, 3.318, -8.232], [-3.833, 6.665, -8.229], [-7.683, 0.035, -8.224], [-7.689, 4.43, -7.473], [-1.929, 1.096, -7.463], [-7.682, -2.207, -7.464], [-3.834, 4.44, -7.462], [-3.842, -2.226, -7.457], [-5.754, 1.125, -7.456], [-1.923, 7.788, -7.453], [-7.693, -2.221, -5.104], [-1.923, 7.773, -5.104], [-5.77, 1.11, -5.104], [-7.693, 4.442, -5.104], [-1.923, 1.11, -5.104], [-3.846, 4.442, -5.104], [-3.846, -2.221, -5.104], [-5.77, -1.11, -4.318], [-7.693, 2.221, -4.318], [-3.846, 2.221, -4.318], [-5.77, 5.552, -4.318], [-7.693, -4.442, -4.318], [-1.923, 5.552, -4.318], [-1.923, -1.11, -4.318], [-5.77, -1.11, -1.963], [-7.693, 2.221, -1.963], [-3.846, 2.221, -1.963], [-5.77, 5.552, -1.963], [-7.693, -4.442, -1.963], [-1.923, 5.552, -1.963], [-1.923, -1.11, -1.963], [-3.846, 0.0, -1.178], [-5.77, 3.331, -1.178], [-1.923, 3.331, -1.178], [-3.846, 6.662, -1.178], [-5.77, -3.331, -1.178], [-7.693, 0.0, -1.178], [-1.923, 9.993, -1.178], [-3.846, 0.0, 1.178], [-5.77, 3.331, 1.178], [-1.923, 3.331, 1.178], [-3.846, 6.662, 1.178], [-5.77, -3.331, 1.178], [-7.693, 0.0, 1.178], [-1.923, 9.993, 1.178], [-1.923, 1.11, 1.963], [-3.846, 4.442, 1.963], [-7.693, -2.221, 1.963], [-1.923, 7.773, 1.963], [-3.846, -2.221, 1.963], [-5.77, 1.11, 1.963], [-7.693, 4.442, 1.963], [-1.923, 1.11, 4.318], [-3.846, 4.442, 4.318], [-7.693, -2.221, 4.318], [-1.923, 7.773, 4.318], [-3.846, -2.221, 4.318], [-5.77, 1.11, 4.318], [-7.693, 4.442, 4.318], [-7.693, -4.442, 5.104], [-1.923, 5.552, 5.104], [-5.77, -1.11, 5.104], [-7.693, 2.221, 5.104], [-1.923, -1.11, 5.104], [-3.846, 2.221, 5.104], [-5.77, 5.552, 5.104], [-5.789, -1.113, 7.446], [-3.842, 2.233, 7.452], [-7.692, 2.213, 7.456], [-1.932, -1.12, 7.458], [-7.704, -4.437, 7.462], [-5.769, 5.554, 7.473], [-1.929, 5.547, 7.48], [-3.87, 0.008, 8.186], [-9.618, 3.326, 8.21], [-5.778, -3.325, 8.241], [-5.769, 3.322, 8.243], [-7.694, -0.002, 8.262], [-3.847, 6.66, 8.283], [-1.928, 3.328, 8.291], [-3.885, 0.026, 10.513], [-1.953, 9.982, 10.549], [-5.778, -3.322, 10.601], [-5.771, 3.301, 10.6], [-7.666, 0.007, 10.628], [-3.842, 6.679, 10.66], [-1.94, 3.3, 10.677], [-7.714, 4.433, 11.296], [-3.872, -2.163, 11.352], [-1.961, 1.034, 11.383], [-1.885, 7.796, 11.413], [-7.699, -2.222, 11.417], [-3.871, 4.438, 11.427], [-5.748, 1.103, 11.603], [-7.693, 4.598, 13.624], [-3.744, -1.826, 13.7], [-1.944, 8.101, 13.773], [-7.788, -2.261, 13.801], [-3.917, 4.414, 13.809], [-1.983, 0.252, 13.923], [-4.478, 1.918, 14.787], [-5.886, -0.786, 14.961], [-5.805, 5.84, 15.078], [-7.427, 2.354, 15.075], [-2.01, 5.743, 15.146], [-7.777, -4.589, 15.225], [-1.516, -0.31, 17.651], [-7.666, 4.46, 17.669], [-1.041, 3.576, 17.793], [-4.027, 5.984, 17.775], [-5.19, -1.745, 17.75], [-8.156, 0.687, 17.746], [-4.551, 2.172, 17.781], [-7.924, -5.208, 19.254], [-4.346, -3.795, 19.253], [-7.331, -1.371, 19.298], [-2.641, 7.693, 19.307], [-3.745, 0.03, 19.13], [-6.771, 2.434, 19.254], [-3.229, 3.903, 19.298], [-6.537, -3.432, 21.295], [-2.97, -2.029, 21.313], [-5.949, 0.387, 21.302], [-8.979, 2.765, 21.326], [-2.391, 1.805, 21.313], [-5.419, 4.194, 21.333], [-1.849, 5.654, 21.371], [-5.157, -1.697, 23.028], [-1.576, -0.274, 23.0], [-4.592, 2.131, 23.023], [-7.621, 4.512, 23.032], [-1.036, 3.531, 23.018], [-4.053, 5.939, 23.058], [-8.136, 0.705, 23.038], [-7.905, -5.157, 24.77], [-6.246, 6.244, 24.812], [-7.35, -1.371, 24.787], [-2.65, 7.706, 24.778], [-3.767, 0.021, 24.759], [-6.79, 2.48, 24.796], [-3.235, 3.853, 24.789], [-6.526, -3.5, 26.745], [-2.921, -1.987, 26.75], [-5.948, 0.38, 26.743], [-8.979, 2.751, 26.786], [-2.416, 1.74, 26.825], [-5.393, 4.227, 26.811], [-1.872, 5.637, 26.808], [-5.147, -1.688, 28.269], [-1.546, -0.303, 28.396], [-4.614, 2.113, 28.354], [-7.591, 4.49, 28.394], [-1.07, 3.536, 28.249], [-4.044, 5.973, 28.413], [-8.124, 0.696, 28.278]]}, "structure_relaxed_in_r2scan": {"lattice_angstrom": [[-1.923, 9.993, 0.0], [-7.693, -6.662, 0.0], [-0.912, -4.257, 45.592]], "species": ["Sn", "Sn", "Sn", "Sn", "Sn", "Sn", "As", "As", "As", "As", "As", "Si", "Si", "Si", "Si", "Si", "Si", "Si", "Si", "Si", "Si", "Si", "Si", "Si", "Si", "Si", "Si", "Si", "Si", "Si", "Si", "Si", "Si", "Si", "Si", "Si", "Si", "Si", "Si", "Si", "Si", "Si", "Si", "Si", "Si", "Si", "Si", "Si", "Si", "Si", "Si", "Si", "Si", "Si", "Si", "Si", "Si", "Si", "Si", "Si", "Si", "Si", "Si", "Si", "Si", "Si", "Si", "Si", "Si", "Si", "Si", "Si", "Si", "Si", "Si", "Si", "Si", "Si", "Si", "Si", "Si", "Si", "Si", "Si", "Si", "Si", "Si", "Si", "Si", "Si", "Si", "Si", "Si", "Si", "Si", "Si", "Si", "Si", "Si", "Si", "Si", "Si", "Si", "Si", "Si", "Si", "Si", "Si", "Si", "Si", "Si", "Si", "Si", "Si", "Si", "Si", "Si", "Si", "Si", "Si", "Si", "As", "As", "As", "As", "As", "As", "Sn", "Sn", "Sn", "Sn", "Sn", "Sn", "Sn", "Sn", "Sn", "Sn", "Sn", "Sn", "Sn", "Sn", "As", "As", "As", "As", "As", "As", "As", "Sn", "Sn", "Sn", "Sn", "Sn", "Sn", "Sn", "As", "As", "As", "As", "As", "As", "As", "Sn", "Sn", "Sn", "Sn", "Sn", "Sn", "Sn", "As", "As", "As", "As", "As", "As", "As", "Sn", "Sn", "Sn", "Sn", "Sn", "Sn", "Sn"], "cartesian_positions_angstrom": [[-3.565, 4.173, -14.912], [-1.951, 8.132, -14.985], [-5.755, 1.05, -14.849], [-6.098, -4.51, -14.452], [-2.768, -1.368, -14.024], [-1.284, 5.573, -13.864], [-7.622, 2.72, -13.755], [-5.412, 5.889, -13.731], [-6.286, -1.416, -13.771], [-3.408, 1.761, -13.733], [-7.687, -4.442, -11.59], [-1.962, -1.126, -11.46], [-7.707, 2.28, -11.408], [-3.823, 2.165, -11.425], [-5.726, 5.582, -11.387], [-5.858, -1.129, -11.412], [-1.912, 5.558, -11.332], [-5.739, 3.337, -10.652], [-0.048, 0.016, -10.635], [-3.876, -0.05, -10.618], [-5.783, -3.35, -10.599], [-1.91, 3.313, -10.6], [-3.83, 6.692, -10.566], [-7.711, 0.04, -10.572], [-0.011, 0.006, -8.268], [-5.754, 3.336, -8.276], [-3.869, -0.015, -8.256], [-5.769, -3.339, -8.243], [-1.916, 3.319, -8.244], [-3.834, 6.664, -8.223], [-7.685, 0.03, -8.224], [-7.69, 4.431, -7.472], [-1.935, 1.098, -7.466], [-7.69, -2.213, -7.467], [-3.839, 4.44, -7.462], [-3.845, -2.228, -7.458], [-5.759, 1.124, -7.454], [-1.922, 7.786, -7.454], [-7.693, -2.221, -5.104], [-1.923, 7.773, -5.104], [-5.77, 1.11, -5.104], [-7.693, 4.442, -5.104], [-1.923, 1.11, -5.104], [-3.846, 4.442, -5.104], [-3.846, -2.221, -5.104], [-5.77, -1.11, -4.318], [-7.693, 2.221, -4.318], [-3.846, 2.221, -4.318], [-5.77, 5.552, -4.318], [-7.693, -4.442, -4.318], [-1.923, 5.552, -4.318], [-1.923, -1.11, -4.318], [-5.77, -1.11, -1.963], [-7.693, 2.221, -1.963], [-3.846, 2.221, -1.963], [-5.77, 5.552, -1.963], [-7.693, -4.442, -1.963], [-1.923, 5.552, -1.963], [-1.923, -1.11, -1.963], [-3.846, 0.0, -1.178], [-5.77, 3.331, -1.178], [-1.923, 3.331, -1.178], [-3.846, 6.662, -1.178], [-5.77, -3.331, -1.178], [-7.693, 0.0, -1.178], [-1.923, 9.993, -1.178], [-3.846, 0.0, 1.178], [-5.77, 3.331, 1.178], [-1.923, 3.331, 1.178], [-3.846, 6.662, 1.178], [-5.77, -3.331, 1.178], [-7.693, 0.0, 1.178], [-1.923, 9.993, 1.178], [-1.923, 1.11, 1.963], [-3.846, 4.442, 1.963], [-7.693, -2.221, 1.963], [-1.923, 7.773, 1.963], [-3.846, -2.221, 1.963], [-5.77, 1.11, 1.963], [-7.693, 4.442, 1.963], [-1.923, 1.11, 4.318], [-3.846, 4.442, 4.318], [-7.693, -2.221, 4.318], [-1.923, 7.773, 4.318], [-3.846, -2.221, 4.318], [-5.77, 1.11, 4.318], [-7.693, 4.442, 4.318], [-7.693, -4.442, 5.104], [-1.923, 5.552, 5.104], [-5.77, -1.11, 5.104], [-7.693, 2.221, 5.104], [-1.923, -1.11, 5.104], [-3.846, 2.221, 5.104], [-5.77, 5.552, 5.104], [-5.784, -1.107, 7.45], [-3.834, 2.234, 7.456], [-7.687, 2.216, 7.462], [-1.925, -1.119, 7.461], [-7.697, -4.433, 7.47], [-5.766, 5.557, 7.477], [-1.925, 5.548, 7.483], [-3.86, 0.007, 8.198], [-9.613, 3.328, 8.222], [-5.77, -3.318, 8.252], [-5.76, 3.326, 8.248], [-7.692, -0.0, 8.274], [-3.841, 6.66, 8.29], [-1.921, 3.331, 8.302], [-3.87, 0.03, 10.526], [-1.953, 9.979, 10.564], [-5.766, -3.326, 10.616], [-5.763, 3.295, 10.608], [-7.658, 0.011, 10.645], [-3.829, 6.676, 10.671], [-1.932, 3.311, 10.691], [-7.707, 4.424, 11.313], [-3.855, -2.165, 11.375], [-1.949, 1.051, 11.411], [-1.879, 7.798, 11.452], [-7.683, -2.224, 11.447], [-3.867, 4.437, 11.462], [-5.734, 1.103, 11.604], [-7.681, 4.578, 13.645], [-3.71, -1.825, 13.719], [-2.007, 8.115, 13.808], [-7.769, -2.24, 13.838], [-3.877, 4.407, 13.854], [-2.002, 0.31, 13.973], [-4.478, 1.951, 14.856], [-5.857, -0.783, 14.981], [-5.809, 5.844, 15.091], [-7.445, 2.339, 15.098], [-1.988, 5.767, 15.221], [-7.736, -4.571, 15.268], [-1.55, -0.316, 17.668], [-7.672, 4.451, 17.653], [-1.062, 3.57, 17.795], [-4.027, 5.924, 17.773], [-5.164, -1.817, 17.737], [-8.152, 0.675, 17.74], [-4.575, 2.141, 17.851], [-7.923, -5.228, 19.274], [-4.326, -3.853, 19.303], [-7.31, -1.399, 19.277], [-2.647, 7.672, 19.27], [-3.775, -0.027, 19.165], [-6.811, 2.428, 19.312], [-3.223, 3.869, 19.335], [-6.512, -3.43, 21.247], [-2.964, -2.059, 21.286], [-5.944, 0.366, 21.262], [-8.994, 2.777, 21.297], [-2.398, 1.81, 21.296], [-5.426, 4.163, 21.318], [-1.835, 5.653, 21.368], [-5.136, -1.707, 22.994], [-1.607, -0.283, 22.955], [-4.598, 2.099, 23.014], [-7.63, 4.531, 22.968], [-1.014, 3.531, 22.986], [-4.042, 5.915, 23.012], [-8.12, 0.722, 23.007], [-7.916, -5.187, 24.733], [-6.236, 6.255, 24.807], [-7.344, -1.372, 24.754], [-2.657, 7.693, 24.726], [-3.773, 0.039, 24.727], [-6.775, 2.494, 24.755], [-3.21, 3.836, 24.741], [-6.535, -3.472, 26.541], [-2.917, -1.953, 26.626], [-5.943, 0.387, 26.64], [-8.991, 2.792, 26.736], [-2.393, 1.766, 26.752], [-5.384, 4.255, 26.722], [-1.853, 5.642, 26.711], [-5.153, -1.716, 28.171], [-1.559, -0.293, 28.331], [-4.613, 2.128, 28.258], [-7.593, 4.548, 28.291], [-1.045, 3.551, 28.235], [-4.03, 6.004, 28.331], [-8.123, 0.707, 28.193]]}}], "notes_on_the_results": {"notes": ["at electron barriers under 0.11 eV the Fermi level is inside r²SCAN's own conduction band, whose electrons may hold the barrier up", "the search could add or remove atoms at the chemical potentials given, as if from a reservoir, and the interface energy includes what that gained; had the two crystals been their only source, with pure elements left over, the same cells would give 0.38 J/m², or less if those elements reacted in turn"]}, "run_times": ["structure search with the learned potential PET-MAD, 3 runs (78 to 183 atoms): 344 to 997 s each on 16 vCPUs (AMD EPYC, Intel Xeon).", "r²SCAN relaxation in our DFT code, 3 runs (78 to 183 atoms): 66 to 288 s each on 16 vCPUs (AMD EPYC).", "r²SCAN single point in our DFT code (90 atoms): 301 s on 16 vCPUs (AMD EPYC).", "r²SCAN single point in our DFT code (78 atoms): 181 s on 16 vCPUs (Intel Xeon).", "r²SCAN single point in our DFT code (183 atoms): 175 s on 60 vCPUs (AMD EPYC)."]}